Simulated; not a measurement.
{"formula": "V2MoO8", "space_group": "Cmm2", "property": "electronic permittivity and Born charges", "method": {"name": "HSE06 perturbation theory, with the ions held, on the structure from r²SCAN+rVV10", "program": "dft", "known_error": "In our tests of HSE06 on 19 crystals without moments, the electronic permittivity was typically 2% from the measured one, and at worst 35% too low."}, "notes": ["The indices and the reflectance, at normal incidence, hold well below the gap and above the vibrations, and the polarisability is by Clausius and Mossotti's relation. A single permittivity is a mean over directions, and the single index and the reflectance follow from the mean electronic permittivity. The principal indices are listed lowest first, and the birefringence is their spread.", "Tensors have x along a and y in the plane of a and b, and a Born tensor is that of the atom at its site's listed position, with a row for each direction of the field. An element's sites are numbered in the structure's order.", "The remaining notes are on the crystal's structure and ground state.", "A real form can lie above another if it is made at high pressure or temperature. DFT can also misrank two forms, as r²SCAN puts rutile above anatase, and hcp Co above bcc.", "The gap in r²SCAN+rVV10 is typically 20 to 30% too narrow, by our tests."], "caution": "Some of these results are doubtful; see the notes after them.", "values": {"electronic_permittivity": 5.24, "refractive_index": 2.29, "principal_refractive_indices": [1.923, 2.407, 2.497], "birefringence": 0.574, "reflectance_below_the_gap": 0.154, "electronic_polarisability_Å3_per_formula_unit": 19.8, "electronic_permittivity_tensor": [[5.79, 0, 0], [0, 6.23, 0], [0, 0, 3.7]], "born_charges_e": [{"site": "V", "mean": 5.89, "tensor": [[6.36, 0, 0], [0, 7.51, -0.75], [0, -0.2, 3.8]]}, {"site": "Mo", "mean": 9.29, "tensor": [[11.56, 0, 0], [0, 10.84, 0], [0, 0, 5.46]]}, {"site": "O1", "mean": -1.78, "tensor": [[-0.84, 0, 0], [0, -0.91, 0], [0, 0, -3.6]]}, {"site": "O2", "mean": -3.8, "tensor": [[-8.76, 0, 0], [0, -1.72, 0], [0, 0, -0.93]]}, {"site": "O3", "mean": -3.47, "tensor": [[-1.4, 0, 0], [0, -8.11, 0.2], [0, 0.1, -0.89]]}, {"site": "O4", "mean": -1.34, "tensor": [[-0.71, 0, 0], [0, -0.71, 0.24], [0, -0.04, -2.59]]}, {"site": "O5", "mean": -2.94, "tensor": [[-5.24, 0, 0], [0, -2.8, -0.1], [0, -0.1, -0.78]]}]}, "structure": {"cell": {"a": 3.64, "b": 19.148, "c": 4.061}, "sites": [["V", "4e", 0, 0.1878, 0], ["Mo", "2a", 0, 0, 0.0236], ["O", "2a", 0, 0, 0.6059], ["O", "2b", 0, 0.5, 0.1215], ["O", "4e", 0, 0.0978, 0.0991], ["O", "4e", 0, 0.1869, 0.6099], ["O", "4e", 0, 0.291, 0.0839]], "relaxed_in": "r²SCAN+rVV10", "starting_structure": "a calculated one from the Materials Project"}, "ground_state": {"method": "r²SCAN+rVV10", "program": "dft", "energy_above_hull_meV_per_atom": 44, "magnetic_order": "none"}, "notes_on_the_results": {"notes": ["The field's k-mesh was a little too coarse. So the response is corrected by two thirds of the change that r²SCAN shows from that mesh to a converged one, since HSE06's electronic permittivity changed by about that share in our tests. Uncorrected, its mean is 5.16.", "Where the gap without exact exchange is narrow or closed, as it is here, HSE06's electronic permittivity can be far off.", "The structure's stability wasn't tested in HSE06. In r²SCAN+rVV10 a vibration at Γ is imaginary, at 139i cm⁻¹.", "The remaining notes are on the crystal's structure and ground state.", "Another structure of this formula, one from the Materials Project in space group Cm, lies 17 meV per atom below the crystal."]}, "run_times": {"this_property": ["HSE06 single point (11 atoms, 30 k-points): 16 s on 16 vCPUs (AMD EPYC).", "HSE06 DFPT permittivity and Born charges with their ground state (11 atoms, 30 k-points): 3.9 min on 16 vCPUs (Intel Xeon).", "r²SCAN DFPT permittivity and Born charges with their ground state (11 atoms, 30 k-points): 36 s on 4 vCPUs (AMD EPYC).", "r²SCAN DFPT permittivity and Born charges with their ground state (11 atoms, 100 k-points, 120-point k-mesh for the field's response in a reduced basis): 1.8 min on 16 vCPUs (Intel Xeon).", "Together these used 97 vCPU-minutes."]}}